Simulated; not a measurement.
{"material": "amorphous SiO₂/largely crystalline HfO₂ with an oxide layer of 50% Sr and 50% Ti", "family": "dipole layers between amorphous silica and largely crystalline hafnia", "design": {"dopant": "Sr", "codopant": "Ti", "share": 50}, "added_cations_1e14_per_cm2": {"Sr": 3.63, "Ti": 3.63}, "method": "Learned potentials made this structure. NEP89 quenched the two films, and PET-MAD relaxed them, and then, with every mass set to 25 u, melted the middle of the stack at 5000 K, held it at 3200 K for 4.5 ps, cooled it to 1400 K in 9 ps and then to 100 K, and relaxed it. r²SCAN at 500 eV (PAW, Γ point, dipole correction) then relaxed it for up to 12 steps, towards 0.12 eV/Å. Atoms tagged 0 stayed where the potentials put them, and those tagged 2 moved as one body. The undoped stacks' and crystalline oxides' values were calculated beforehand in the DFT code, with the same PAW files. A threshold shift is the vacuum step of a blank, which is the same stack with a layer of HfO₂, less this stack's.", "check_against_measurements": "This method missed its check: for six elements, differences between mean shifts were 0.32 V off, where 0.25 was allowed and predicting no change gives 0.44. That supports a large change's direction, and not its size. The other quantities are unchecked. Measured with Sr alone, in other stacks: the most negative of five caps of unknown dose (Kirsch et al., Applied Physics Letters, 2008), whose shifts were 0.25 to 0.6 V in size (Sivasubramani et al., VLSI Symposium 2007). Measured with Ti alone, in other stacks: about +0.25 V for 1 nm of its oxide (Maeng et al., Applied Physics Letters 96, 082905, 2010).", "limits": "There is no silicon channel, gate metal or fixed charge, and the layer was put at the interface by hand. The potentials have no explicit long-range electrostatics. PET-MAD's energies favour large dipoles more than r²SCAN's do, so it probably exaggerates differences between layers. The slab's free faces can set its gap. The melt's height is fixed by an assumed volume for each oxide, which the added thickness mostly repeats.", "note": "This is one small glass. Its step scatters from glass to glass by 0.6 to 1.2 V, depending on the layer, so only the mean of many is a prediction. A state's shares are as the DFT code divides it among the atoms, and another division would give other shares.", "zero_of_the_shifts": "The blank only adds HfO₂ to HfO₂, which should shift nothing, yet its vacuum step lies 0.26 ± 0.05 V from that of the stack with no layer, for an unknown cause. So the zero of these shifts is unsure by about that much, and those from the blank were mostly more negative than the measured ones.", "threshold_shift_of_all_cells_V": {"mean": -0.597, "standard_error": 0.075, "cells": 128, "mean_from_the_stack_with_no_layer": -0.332}, "r2SCAN": {"vacuum_step_hafnia_less_silica_eV": -1.828, "slab_gap_eV": 2.411, "highest_filled_state_shares": {"O": 0.92, "Si": 0.08, "Hf": 0.0, "Ti": 0.0, "Sr": 0.0}, "lowest_empty_state_shares": {"O": 0.21, "Si": 0.0, "Hf": 0.04, "Ti": 0.74, "Sr": 0.0}, "threshold_shift_V": 0.726, "largest_force_left_eV_per_angstrom": 0.082, "dopants": {"Sr": {"effective_coordination_number": 6.44, "oxygen_bond_angstrom": 2.632, "share_of_its_oxygens_on_Si": 0.52, "share_of_its_oxygens_on_Hf": 0.3}, "Ti": {"effective_coordination_number": 3.91, "oxygen_bond_angstrom": 1.841, "share_of_its_oxygens_on_Si": 0.12, "share_of_its_oxygens_on_Hf": 0.62}}, "Si_O_Si_bridges": 46, "oxygens_on_one_Si": 5, "O_O_bonds": 0}, "structure_from_the_learned_potentials": {"cell_angstrom": [10.5, 10.5, 29.0], "elements": "O Si O Si O O Si Si O Si O Si O O O O Si O O O O Si Si O O O Si O O O O O Si O O O O Si O O O O Si O O Si Si Si O O O Si O O Si O O O O O O Si Si O O O O O Si Si Si Si O O O O O Hf O Hf O Hf O O O O Hf O O O Hf O O O Hf Hf O O O O O Hf O O O Hf O O O O O Hf Hf Hf Hf Hf Hf O O Hf O O O O Hf Hf O Hf O O Hf O Hf O O O O Hf Hf Hf O O O O Ti Sr Sr O Sr O Ti O Ti O O O O O O O O Ti Sr O", "tags": "11000111100000111010100001100110101010001001010000001100100111111111110012121112111122121221121111122122122212211212212221221212222211112212121111111111111111111111", "positions_angstrom": [[2.612, 10.327, 12.555], [7.07, 2.194, 11.224], [5.775, 4.204, 5.559], [0.482, 7.724, 6.202], [7.397, 4.171, 7.568], [2.803, 3.88, 10.019], [5.576, 10.324, 10.94], [3.83, 9.277, 12.946], [7.002, 3.46, 12.232], [7.151, 4.893, 6.122], [1.87, 5.605, 8.437], [2.647, 4.184, 8.448], [4.549, 8.046, 6.46], [10.038, 4.964, 7.433], [7.159, 2.62, 9.674], [7.064, 5.282, 10.387], [6.276, 6.598, 9.87], [0.224, 9.252, 5.658], [7.521, 7.67, 9.742], [6.677, 8.81, 7.573], [5.675, 1.383, 11.355], [1.114, 0.074, 6.11], [10.056, 5.0, 5.802], [2.691, 8.866, 8.363], [0.391, 0.531, 7.478], [1.052, 4.506, 11.972], [2.628, 4.059, 11.605], [0.072, 7.45, 7.777], [1.223, 1.496, 5.329], [10.348, 5.994, 10.023], [10.018, 9.663, 11.709], [8.544, 4.627, 5.298], [3.202, 10.446, 9.056], [0.797, 4.043, 5.322], [2.793, 2.5, 12.127], [3.434, 2.932, 5.613], [6.896, 10.094, 10.013], [5.918, 7.465, 7.091], [4.088, 4.281, 7.712], [10.306, 6.548, 5.32], [3.426, 7.798, 12.395], [8.363, 1.619, 7.663], [0.286, 5.98, 8.458], [0.488, 1.506, 12.086], [2.669, 10.062, 6.163], [7.341, 5.016, 11.959], [9.507, 0.617, 8.286], [7.537, 9.067, 8.918], [5.611, 6.534, 8.383], [2.092, 7.518, 6.15], [8.942, 9.605, 8.39], [4.738, 3.371, 6.516], [8.326, 1.342, 11.822], [9.845, 1.098, 9.78], [7.131, 2.637, 8.053], [1.788, 3.089, 7.575], [8.976, 5.184, 12.242], [5.706, 2.26, 7.286], [6.842, 6.506, 6.154], [4.54, 6.696, 14.283], [4.313, 9.817, 10.091], [9.734, 0.683, 11.344], [4.626, 6.454, 12.554], [5.136, 6.894, 10.973], [3.678, 5.088, 12.276], [2.036, 0.423, 10.206], [5.33, 9.613, 12.393], [3.588, 1.084, 8.124], [2.032, 1.11, 11.707], [10.43, 5.724, 11.67], [1.808, 2.898, 5.938], [3.081, 8.616, 6.798], [0.119, 5.532, 18.092], [1.966, 8.999, 23.698], [8.982, 0.158, 19.939], [5.467, 8.997, 23.694], [3.509, 8.1, 17.902], [0.227, 6.855, 19.644], [8.992, 5.44, 20.044], [3.717, 2.599, 23.26], [8.717, 4.426, 16.189], [3.746, 1.565, 19.489], [3.641, 2.939, 17.884], [5.396, 5.443, 19.982], [3.72, 4.069, 21.869], [7.219, 4.068, 21.878], [5.332, 4.196, 18.134], [1.975, 6.556, 23.643], [0.294, 0.224, 18.027], [0.216, 4.072, 21.882], [7.216, 2.595, 23.265], [1.482, 4.803, 16.147], [5.477, 7.947, 19.623], [8.966, 6.555, 23.65], [3.702, 6.766, 19.536], [0.213, 1.611, 19.564], [1.96, 0.192, 20.018], [8.969, 2.717, 19.821], [1.978, 5.42, 19.907], [1.97, 3.748, 23.69], [7.221, 1.342, 21.679], [5.464, 9.288, 18.138], [3.725, 6.597, 21.684], [0.209, 1.346, 21.684], [1.973, 7.999, 19.921], [5.469, 5.186, 22.166], [0.214, 9.317, 21.884], [7.22, 6.595, 21.688], [6.353, 5.907, 12.898], [3.715, 9.317, 21.878], [8.965, 3.746, 23.698], [9.006, 4.176, 18.379], [1.978, 4.138, 18.113], [3.718, 7.848, 23.271], [1.995, 9.378, 18.45], [0.216, 7.85, 23.278], [8.967, 5.187, 22.174], [9.023, 7.958, 19.826], [5.468, 1.303, 23.63], [7.217, 7.847, 23.274], [3.716, 1.342, 21.678], [7.446, 7.986, 17.902], [7.219, 9.314, 21.88], [5.468, 6.553, 23.644], [8.941, 9.319, 18.245], [0.215, 2.599, 23.268], [5.475, 0.214, 20.017], [5.468, 10.431, 22.161], [0.219, 6.598, 21.693], [8.965, 8.998, 23.702], [1.965, 10.434, 22.167], [5.464, 3.745, 23.691], [7.24, 6.779, 19.57], [5.928, 4.062, 16.145], [7.169, 0.022, 18.072], [0.122, 2.864, 17.8], [1.965, 1.307, 23.635], [8.965, 10.435, 22.168], [7.213, 1.442, 19.547], [1.97, 5.188, 22.168], [1.927, 2.7, 19.675], [8.963, 1.304, 23.641], [5.544, 2.699, 19.526], [7.199, 5.316, 18.172], [0.68, 6.515, 16.376], [0.248, 8.872, 14.078], [1.323, 8.4, 10.586], [3.736, 0.085, 18.081], [7.214, 6.558, 15.743], [8.741, 1.946, 15.268], [10.014, 0.911, 16.257], [3.782, 9.344, 14.555], [3.879, 7.832, 15.548], [3.717, 5.452, 17.964], [9.278, 9.761, 16.197], [9.832, 6.828, 15.351], [0.768, 0.953, 15.119], [1.973, 7.657, 15.693], [0.417, 7.052, 12.356], [7.53, 2.681, 17.794], [0.336, 8.097, 17.914], [7.527, 3.131, 16.036], [0.221, 3.404, 14.409], [5.466, 8.334, 16.347]]}, "structure_after_r2SCAN": {"cell_angstrom": [10.5, 10.5, 29.0], "elements": "O Si O Si O O Si Si O Si O Si O O O O Si O O O O Si Si O O O Si O O O O O Si O O O O Si O O O O Si O O Si Si Si O O O Si O O Si O O O O O O Si Si O O O O O Si Si Si Si O O O O O Hf O Hf O Hf O O O O Hf O O O Hf O O O Hf Hf O O O O O Hf O O O Hf O O O O O Hf Hf Hf Hf Hf Hf O O Hf O O O O Hf Hf O Hf O O Hf O Hf O O O O Hf Hf Hf O O O O Ti Sr Sr O Sr O Ti O Ti O O O O O O O O Ti Sr O", "tags": "11000111100000111010100001100110101010001001010000001100100111111111110012121112111122121221121111122122122212211212212221221212222211112212121111111111111111111111", "positions_angstrom": [[2.594, 10.2, 12.488], [7.068, 2.114, 11.213], [5.775, 4.204, 5.559], [0.482, 7.724, 6.202], [7.397, 4.171, 7.568], [2.768, 3.752, 9.974], [5.556, 10.26, 10.973], [3.773, 9.124, 12.892], [7.039, 3.386, 12.218], [7.151, 4.893, 6.122], [1.87, 5.605, 8.437], [2.647, 4.184, 8.448], [4.549, 8.046, 6.46], [10.038, 4.964, 7.433], [7.125, 2.571, 9.673], [7.123, 5.226, 10.329], [6.34, 6.555, 9.833], [0.224, 9.252, 5.658], [7.565, 7.641, 9.705], [6.677, 8.81, 7.573], [5.679, 1.311, 11.409], [1.114, 0.074, 6.11], [10.056, 5.0, 5.802], [2.691, 8.866, 8.363], [0.391, 0.531, 7.478], [1.054, 4.372, 11.913], [2.622, 3.918, 11.553], [0.072, 7.45, 7.777], [1.223, 1.496, 5.329], [10.319, 5.917, 9.995], [9.978, 9.56, 11.575], [8.544, 4.627, 5.298], [3.2, 10.429, 9.043], [0.797, 4.043, 5.322], [2.783, 2.373, 12.094], [3.434, 2.932, 5.613], [6.878, 10.041, 10.043], [5.918, 7.465, 7.091], [4.088, 4.281, 7.712], [10.306, 6.548, 5.32], [3.414, 7.665, 12.266], [8.363, 1.619, 7.663], [0.286, 5.98, 8.458], [0.473, 1.384, 12.069], [2.669, 10.062, 6.163], [7.385, 4.934, 11.896], [9.507, 0.617, 8.286], [7.537, 9.067, 8.918], [5.611, 6.534, 8.383], [2.092, 7.518, 6.15], [8.942, 9.605, 8.39], [4.738, 3.371, 6.516], [8.328, 1.263, 11.802], [9.842, 1.121, 9.768], [7.131, 2.637, 8.053], [1.788, 3.089, 7.575], [9.017, 5.053, 12.189], [5.706, 2.26, 7.286], [6.842, 6.506, 6.154], [4.445, 6.404, 14.121], [4.294, 9.806, 10.102], [9.721, 0.597, 11.294], [4.594, 6.325, 12.426], [5.197, 6.828, 10.932], [3.718, 4.944, 12.114], [1.999, 0.36, 10.162], [5.288, 9.513, 12.406], [3.602, 1.065, 8.123], [2.017, 0.993, 11.673], [10.46, 5.602, 11.619], [1.808, 2.898, 5.938], [3.081, 8.616, 6.798], [-0.033, 4.948, 17.695], [1.833, 8.384, 23.294], [8.857, -0.419, 19.556], [5.333, 8.382, 23.29], [3.429, 7.522, 17.518], [0.08, 6.262, 19.255], [8.849, 4.837, 19.637], [3.584, 1.985, 22.856], [8.534, 3.903, 15.766], [3.586, 0.983, 19.088], [3.502, 2.356, 17.487], [5.261, 4.83, 19.583], [3.586, 3.454, 21.465], [7.086, 3.453, 21.474], [5.209, 3.589, 17.728], [1.842, 5.941, 23.238], [0.199, -0.353, 17.676], [0.083, 3.457, 21.477], [7.083, 1.98, 22.86], [1.361, 4.324, 15.772], [5.343, 7.345, 19.274], [8.833, 5.94, 23.245], [3.587, 6.167, 19.147], [0.071, 1.028, 19.176], [1.835, -0.403, 19.63], [8.822, 2.144, 19.39], [1.846, 4.82, 19.495], [1.837, 3.133, 23.286], [7.088, 0.728, 21.274], [5.367, 8.767, 17.853], [3.592, 5.982, 21.28], [0.076, 0.731, 21.279], [1.85, 7.398, 19.504], [5.336, 4.572, 21.762], [0.081, 8.703, 21.48], [7.086, 5.981, 21.283], [6.405, 5.82, 12.836], [3.582, 8.702, 21.473], [8.832, 3.132, 23.294], [8.847, 3.617, 17.943], [1.874, 3.59, 17.692], [3.585, 7.234, 22.867], [1.856, 8.788, 18.054], [0.083, 7.236, 22.874], [8.834, 4.572, 21.77], [8.893, 7.37, 19.465], [5.335, 0.688, 23.226], [7.084, 7.233, 22.87], [3.582, 0.728, 21.274], [7.305, 7.452, 17.564], [7.086, 8.7, 21.476], [5.335, 5.938, 23.24], [8.809, 8.764, 17.88], [0.082, 1.984, 22.864], [5.337, -0.378, 19.627], [5.334, 9.816, 21.757], [0.086, 5.983, 21.288], [8.832, 8.384, 23.298], [1.832, 9.82, 21.763], [5.331, 3.13, 23.287], [7.111, 6.2, 19.185], [5.715, 3.497, 15.732], [7.053, -0.504, 17.708], [-0.091, 2.244, 17.324], [1.832, 0.692, 23.231], [8.832, 9.82, 21.764], [7.08, 0.905, 19.156], [1.837, 4.573, 21.764], [1.76, 2.123, 19.231], [8.83, 0.69, 23.237], [5.387, 2.1, 19.142], [7.05, 4.775, 17.76], [0.552, 6.035, 16.032], [0.077, 8.587, 13.937], [1.312, 8.328, 10.5], [3.591, -0.494, 17.705], [7.028, 6.12, 15.367], [8.543, 1.403, 14.919], [9.855, 0.509, 15.982], [3.616, 9.078, 14.49], [3.738, 7.502, 15.385], [3.594, 4.866, 17.568], [9.141, 9.311, 15.897], [9.702, 6.34, 15.019], [0.604, 0.525, 14.846], [1.8, 7.298, 15.472], [0.483, 6.931, 12.26], [7.314, 2.172, 17.385], [0.169, 7.523, 17.558], [7.325, 2.612, 15.602], [-0.015, 3.034, 14.106], [5.396, 7.968, 16.022]]}, "run_times": ["melt and quench of 2 cells with the learned potential PET-MAD, 64 runs (164 atoms): 2,207 to 5,026 s each on 4 vCPUs (AMD EPYC, Intel Xeon).", "r²SCAN relaxation, 128 runs (164 atoms): 118 to 1,129 s each on 16 vCPUs (AMD EPYC, Intel Xeon).", "HSE06 single point, 4 runs (164 atoms): 443 to 894 s each on 16 vCPUs (AMD EPYC, Intel Xeon)."]}